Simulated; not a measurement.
{"material": "amorphous SiO₂/largely crystalline HfO₂ with an oxide layer of 50% Be and 50% P, at 3.6×10¹⁴ cations/cm²", "family": "thinner and thicker dipole layers between amorphous silica and largely crystalline hafnia", "design": {"dopant": "P", "codopant": "Be", "share": 50, "cations": 4}, "added_cations_1e14_per_cm2": {"Be": 1.81, "P": 1.81}, "method": "Learned potentials made this structure. NEP89 quenched the two films, and PET-MAD relaxed them, and then, with every mass set to 25 u, melted the middle of the stack at 5000 K, held it at 3200 K for 4.5 ps, cooled it to 1400 K in 9 ps and then to 100 K, and relaxed it. r²SCAN at 500 eV (PAW, Γ point, dipole correction) then relaxed it for up to 12 steps, towards 0.12 eV/Å. Atoms tagged 0 stayed where the potentials put them, and those tagged 2 moved as one body. The undoped stacks' and crystalline oxides' values were calculated beforehand in the DFT code, with the same PAW files. A threshold shift is the vacuum step of a blank, which is the same stack with a layer of HfO₂, less this stack's. In trials with P alone, at eight cations a cell, no chain of bonds joined the silica to the hafnia in 3 of 16 cells. The shift of such a cell is that of two separate faces with the oxide between them, and not of a bonded gate stack. The blank's layer has as many cations as this one. What HSE06 adds to the blank is taken from a blank with eight. No cell was tested for whether bonds still join the silica to the hafnia.", "check_against_measurements": "At this dose the method failed its check. With La, Al and Y, mean shifts from the blank were 0.165 V off, where predicting no shift gives 0.166, though the three came out in the measured order. From the stack with no layer, which wasn't the check's zero, they were 0.05 V off. The measured values were interpolated or scaled from other doses, and the other elements and quantities are unchecked at this one. No measured shift was compared for Be. No measured shift was compared for P.", "limits": "There is no silicon channel, gate metal or fixed charge, and the layer was put at the interface by hand. The potentials have no explicit long-range electrostatics. PET-MAD's energies favour large dipoles more than r²SCAN's do, so it probably exaggerates differences between layers. The slab's free faces can set its gap. The melt's height is fixed by an assumed volume for each oxide, which the added thickness mostly repeats.", "note": "This is one small glass. Its step scatters from glass to glass by 0.6 to 1.2 V, depending on the layer, so only the mean of many is a prediction. A state's shares are as the DFT code divides it among the atoms, and another division would give other shares.", "zero_of_the_shifts": "The blank only adds HfO₂ to HfO₂, which should shift nothing, yet its vacuum step lies 0.21 ± 0.05 V from that of the stack with no layer, for an unknown cause. So the zero of these shifts is unsure by about that much, and those from the blank were mostly more negative than the measured ones. This layer's mean shift is negative from the blank and positive from the stack with no layer, so the calculation doesn't show which way it moves a threshold.", "threshold_shift_of_all_cells_V": {"mean": -0.17, "standard_error": 0.089, "cells": 127, "mean_from_the_stack_with_no_layer": 0.041}, "r2SCAN": {"vacuum_step_hafnia_less_silica_eV": -0.074, "slab_gap_eV": 3.193, "highest_filled_state_shares": {"O": 0.96, "Si": 0.0, "Hf": 0.04, "Be": 0.0, "P": 0.0}, "lowest_empty_state_shares": {"O": 0.54, "Si": 0.46, "Hf": 0.0, "Be": 0.0, "P": 0.0}, "threshold_shift_V": -0.912, "largest_force_left_eV_per_angstrom": 0.082, "dopants": {"Be": {"effective_coordination_number": 2.99, "oxygen_bond_angstrom": 1.557, "share_of_its_oxygens_on_Si": 0.83, "share_of_its_oxygens_on_Hf": 0.5}, "P": {"effective_coordination_number": 3.91, "oxygen_bond_angstrom": 1.535, "share_of_its_oxygens_on_Si": 0.38, "share_of_its_oxygens_on_Hf": 0.62}}, "Si_O_Si_bridges": 42, "oxygens_on_one_Si": 11, "O_O_bonds": 0}, "structure_from_the_learned_potentials": {"cell_angstrom": [10.5, 10.5, 28.0], "elements": "O O Si O O O O O O Si Si O Si Si Si O O O Si O O O Si O O O Si Si O O Si O O O Si O Si O O Si O O O O O Si O Si O Si Si O O Si Si Si O O O O O Si O O O O Si Si O O O O Hf Hf O Hf O O Hf O Hf O O Hf Hf O Hf O Hf O O O O O O Hf O O O O O Hf O Hf O O Hf Hf O O Hf O O O O O O O O O Hf O O O O Hf O O Hf Hf Hf O O Hf O Hf Hf O O O O O Hf O Be O O O O Be O P O O P", "tags": "10000100011111010100010000011110100100011101110110011100100100010010101011121212111122212122221111112211112121212221212212112212111122222222112211111111111", "positions_angstrom": [[5.29, 4.464, 10.314], [2.27, 1.735, 8.534], [4.449, 5.534, 6.336], [8.019, 7.15, 5.344], [8.524, 3.012, 6.568], [0.324, 5.182, 10.629], [5.318, 6.712, 5.596], [0.569, 9.319, 8.784], [6.514, 10.289, 7.834], [2.683, 0.703, 9.749], [2.207, 8.224, 11.947], [5.85, 8.471, 9.906], [8.902, 1.39, 13.788], [0.769, 1.236, 11.853], [6.81, 8.898, 8.652], [9.186, 3.474, 16.398], [5.598, 1.404, 5.971], [8.333, 9.05, 9.265], [6.651, 0.181, 6.236], [6.735, 7.722, 7.542], [9.37, 0.597, 7.988], [2.015, 1.678, 12.753], [8.494, 4.187, 7.681], [1.124, 5.967, 8.459], [9.398, 8.479, 7.035], [2.342, 7.92, 7.313], [1.857, 1.486, 6.946], [10.403, 3.781, 10.054], [3.721, 1.387, 10.744], [2.949, 2.474, 15.339], [9.731, 4.04, 14.94], [7.057, 4.287, 8.381], [1.71, 7.117, 13.084], [2.818, 5.676, 6.242], [5.484, 4.293, 8.726], [0.266, 2.576, 10.916], [4.62, 2.615, 6.469], [8.17, 0.663, 5.799], [8.886, 5.684, 7.265], [5.364, 8.862, 11.445], [1.523, 9.424, 12.889], [5.91, 7.876, 12.687], [1.88, 10.378, 6.714], [3.727, 8.569, 11.547], [7.383, 0.998, 13.631], [1.56, 6.149, 10.049], [4.791, 5.529, 7.932], [1.153, 8.323, 14.093], [4.736, 1.49, 13.234], [1.972, 9.331, 7.948], [1.638, 6.504, 6.993], [9.023, 3.049, 13.859], [9.874, 0.895, 12.532], [4.188, 4.863, 11.452], [9.27, 1.555, 6.664], [6.573, 7.714, 5.922], [1.468, 7.656, 10.585], [0.367, 1.914, 6.387], [4.869, 4.063, 5.737], [3.538, 3.591, 12.132], [4.868, 2.918, 8.07], [9.285, 6.987, 6.382], [3.149, 9.836, 8.94], [4.914, 5.681, 12.671], [9.59, 3.572, 8.709], [6.321, 9.27, 5.449], [3.574, 1.97, 12.305], [9.541, 9.507, 8.291], [1.357, 0.341, 10.638], [3.066, 2.214, 6.149], [2.982, 5.586, 10.572], [0.346, 6.641, 5.991], [4.861, 4.439, 18.519], [8.529, 4.564, 18.507], [10.112, 0.438, 18.984], [3.136, 0.714, 21.119], [6.51, 0.421, 19.005], [8.386, 9.805, 20.64], [4.805, 9.458, 18.4], [6.634, 7.4, 22.653], [10.16, 1.81, 17.328], [4.958, 2.962, 17.097], [8.418, 6.126, 17.133], [6.486, 1.659, 17.469], [10.135, 5.961, 21.13], [3.132, 4.587, 22.604], [8.389, 3.296, 22.226], [5.931, 10.278, 11.748], [4.887, 8.548, 22.224], [6.741, 8.446, 18.47], [1.387, 7.077, 20.838], [4.884, 1.832, 20.833], [4.886, 7.079, 20.835], [3.133, 9.838, 22.587], [10.274, 8.522, 18.08], [8.456, 9.589, 18.357], [3.08, 3.228, 18.73], [1.391, 0.695, 17.131], [9.565, 0.596, 15.075], [1.252, 6.243, 17.134], [10.134, 7.399, 22.653], [3.136, 5.96, 21.13], [3.176, 0.397, 18.993], [1.409, 4.712, 18.56], [4.829, 0.457, 17.039], [6.965, 3.228, 18.557], [6.635, 5.964, 21.127], [3.234, 1.8, 17.34], [10.139, 2.147, 22.647], [1.847, 8.237, 15.54], [8.386, 8.551, 22.225], [4.93, 8.235, 16.752], [8.391, 4.556, 20.647], [1.39, 1.831, 20.828], [1.381, 9.803, 20.64], [9.776, 5.636, 14.96], [6.638, 9.843, 22.596], [2.924, 8.438, 18.137], [4.891, 9.804, 20.641], [10.14, 4.589, 22.604], [1.397, 9.682, 18.535], [3.136, 2.144, 22.653], [6.61, 5.733, 18.912], [10.152, 5.715, 19.085], [4.881, 4.553, 20.648], [4.885, 3.296, 22.228], [0.829, 3.63, 14.549], [6.636, 4.59, 22.598], [3.224, 6.992, 16.444], [6.512, 6.962, 17.01], [10.032, 7.103, 16.386], [3.171, 5.718, 18.986], [8.384, 7.08, 20.836], [10.138, 0.712, 21.12], [6.636, 2.15, 22.649], [1.386, 8.547, 22.225], [6.636, 0.714, 21.121], [3.138, 7.397, 22.656], [10.135, 9.841, 22.595], [8.387, 1.831, 20.833], [8.332, 0.855, 17.255], [4.067, 7.265, 14.434], [1.388, 3.296, 22.226], [1.386, 4.552, 20.645], [9.219, 9.568, 15.268], [2.784, 5.023, 15.461], [1.386, 3.401, 16.886], [8.438, 8.758, 16.389], [6.412, 6.514, 14.735], [6.048, 0.764, 12.908], [4.9, 5.742, 16.98], [2.072, 3.704, 15.466], [10.096, 8.406, 14.594], [10.146, 3.197, 18.739], [5.329, 6.835, 13.716]]}, "structure_after_r2SCAN": {"cell_angstrom": [10.5, 10.5, 28.0], "elements": "O O Si O O O O O O Si Si O Si Si Si O O O Si O O O Si O O O Si Si O O Si O O O Si O Si O O Si O O O O O Si O Si O Si Si O O Si Si Si O O O O O Si O O O O Si Si O O O O Hf Hf O Hf O O Hf O Hf O O Hf Hf O Hf O Hf O O O O O O Hf O O O O O Hf O Hf O O Hf Hf O O Hf O O O O O O O O O Hf O O O O Hf O O Hf Hf Hf O O Hf O Hf Hf O O O O O Hf O Be O O O O Be O P O O P", "tags": "10000100011111010100010000011110100100011101110110011100100100010010101011121212111122212122221111112211112121212221212212112212111122222222112211111111111", "positions_angstrom": [[5.254, 4.388, 10.3], [2.27, 1.735, 8.534], [4.449, 5.534, 6.336], [8.019, 7.15, 5.344], [8.524, 3.012, 6.568], [0.31, 5.185, 10.626], [5.318, 6.712, 5.596], [0.569, 9.319, 8.784], [6.514, 10.289, 7.834], [2.688, 0.7, 9.735], [2.213, 8.208, 11.874], [5.831, 8.445, 9.853], [8.856, 1.307, 13.589], [0.732, 1.184, 11.768], [6.81, 8.898, 8.652], [9.102, 3.384, 16.043], [5.598, 1.404, 5.971], [8.331, 9.051, 9.262], [6.651, 0.181, 6.236], [6.735, 7.722, 7.542], [9.37, 0.597, 7.988], [1.973, 1.587, 12.684], [8.494, 4.187, 7.681], [1.124, 5.967, 8.459], [9.398, 8.479, 7.035], [2.342, 7.92, 7.313], [1.857, 1.486, 6.946], [10.379, 3.782, 10.068], [3.721, 1.375, 10.731], [2.846, 2.406, 14.952], [9.637, 3.984, 14.599], [7.057, 4.287, 8.381], [1.728, 7.108, 13.008], [2.818, 5.676, 6.242], [5.484, 4.293, 8.726], [0.282, 2.575, 10.902], [4.62, 2.615, 6.469], [8.17, 0.663, 5.799], [8.886, 5.684, 7.265], [5.343, 8.826, 11.38], [1.575, 9.431, 12.8], [5.912, 7.802, 12.549], [1.88, 10.378, 6.714], [3.722, 8.534, 11.453], [7.336, 0.869, 13.59], [1.544, 6.14, 10.044], [4.791, 5.529, 7.932], [1.218, 8.34, 14.011], [4.737, 1.499, 13.18], [1.972, 9.331, 7.948], [1.638, 6.504, 6.993], [8.929, 2.962, 13.529], [9.796, 0.776, 12.326], [4.141, 4.804, 11.414], [9.27, 1.555, 6.664], [6.573, 7.714, 5.922], [1.45, 7.659, 10.525], [0.367, 1.914, 6.387], [4.869, 4.063, 5.737], [3.429, 3.564, 12.092], [4.868, 2.918, 8.07], [9.285, 6.987, 6.382], [3.149, 9.836, 8.94], [4.962, 5.583, 12.571], [9.59, 3.572, 8.709], [6.321, 9.27, 5.449], [3.527, 1.949, 12.291], [9.541, 9.507, 8.291], [1.339, 0.32, 10.557], [3.066, 2.214, 6.149], [2.97, 5.574, 10.539], [0.346, 6.641, 5.991], [4.828, 4.259, 18.101], [8.473, 4.392, 18.118], [10.088, 0.317, 18.58], [3.083, 0.583, 20.708], [6.439, 0.33, 18.586], [8.333, 9.675, 20.229], [4.771, 9.365, 18.07], [6.582, 7.27, 22.242], [10.126, 1.668, 16.941], [4.892, 2.819, 16.649], [8.341, 5.991, 16.794], [6.424, 1.533, 17.005], [10.083, 5.831, 20.719], [3.079, 4.456, 22.193], [8.336, 3.166, 21.816], [5.89, 10.249, 11.683], [4.834, 8.418, 21.813], [6.709, 8.343, 18.173], [1.334, 6.947, 20.427], [4.832, 1.701, 20.422], [4.834, 6.949, 20.424], [3.081, 9.707, 22.176], [10.202, 8.4, 17.738], [8.388, 9.502, 18.011], [3.021, 3.09, 18.293], [1.354, 0.566, 16.726], [9.614, 0.554, 14.846], [1.147, 6.129, 16.769], [10.082, 7.269, 22.242], [3.083, 5.83, 20.719], [3.126, 0.288, 18.585], [1.331, 4.564, 18.165], [4.779, 0.311, 16.624], [6.856, 3.107, 18.129], [6.582, 5.833, 20.716], [3.193, 1.652, 16.914], [10.087, 2.016, 22.236], [1.928, 8.296, 15.438], [8.333, 8.42, 21.814], [4.867, 8.083, 16.514], [8.338, 4.425, 20.236], [1.337, 1.7, 20.417], [1.329, 9.672, 20.229], [9.654, 5.573, 14.593], [6.585, 9.712, 22.185], [2.904, 8.285, 17.949], [4.838, 9.673, 20.23], [10.088, 4.459, 22.193], [1.36, 9.536, 18.122], [3.083, 2.013, 22.242], [6.54, 5.599, 18.541], [10.083, 5.578, 18.672], [4.829, 4.423, 20.237], [4.832, 3.166, 21.817], [0.732, 3.588, 14.17], [6.584, 4.459, 22.187], [3.175, 6.835, 16.304], [6.459, 6.837, 16.749], [9.924, 6.98, 16.102], [3.11, 5.6, 18.5], [8.332, 6.95, 20.425], [10.085, 0.581, 20.709], [6.583, 2.019, 22.238], [1.333, 8.416, 21.814], [6.583, 0.584, 20.71], [3.086, 7.267, 22.245], [10.082, 9.71, 22.184], [8.334, 1.7, 20.422], [8.28, 0.76, 16.904], [4.062, 7.179, 14.257], [1.336, 3.165, 21.815], [1.333, 4.421, 20.234], [9.206, 9.502, 15.025], [2.691, 4.931, 15.15], [1.251, 3.281, 16.492], [8.349, 8.685, 16.057], [6.442, 6.441, 14.551], [6.001, 0.718, 12.843], [4.872, 5.579, 16.602], [1.966, 3.626, 15.11], [10.141, 8.374, 14.414], [10.079, 3.057, 18.365], [5.331, 6.763, 13.577]]}, "run_times": ["melt and quench of 2 cells with the learned potential PET-MAD, 64 runs (155 atoms): 3,953 to 5,178 s each on 4 vCPUs (AMD EPYC).", "r²SCAN relaxation, 128 runs (155 atoms): 99 to 904 s each on 16 vCPUs (AMD EPYC, Intel Xeon).", "HSE06 single point, 3 runs (155 atoms): 358 to 512 s each on 16 vCPUs (AMD EPYC)."]}